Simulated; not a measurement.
{"formula": "Sn3SeS3", "space_group": "Cmcm", "property": "Bader charges", "method": {"name": "r²SCAN+rVV10, with Bader's analysis of the density", "program": "our DFT code", "known_error": "In our tests on over 100 crystals, our DFT code's and VASP's mean charges of an element differed by 0.01 e in the median, and by about 0.3 e at most, in perchlorates, where our DFT code's match a calculation with all the electrons."}, "notes": ["Sites are numbered by element in the order of the structure's list, and are given only where an element's atoms differ by 0.05 e or more.", "A Bader charge is not an oxidation state: in a salt it's usually smaller, and in an alloy it also counts how the atoms share the space.", "Our own script averages the atoms' charges, and gives any maximum of the density on a bond between two like atoms of a non-metal or metalloid to those atoms.", "Electrons between the atoms, as in an electride, count as an atom's unless the density has a maximum there.", "The values leave out spin–orbit coupling."], "structure": {"cell": {"a": 11.273, "b": 11.175, "c": 5.52}, "sites": [["Sn", "4c", 0, 0.1339, 0.25], ["Sn", "8g", 0.2456, 0.3763, 0.25], ["Se", "4c", 0, 0.3726, 0.25], ["S", "4c", 0, 0.8826, 0.25], ["S", "8g", 0.2382, 0.1243, 0.25]], "relaxed_in": "r²SCAN+rVV10", "starting_structure": "a calculated one from the Alexandria database"}, "values": {"mean_charges_e": {"Sn": 1.21, "Se": -0.73, "S": -0.96}, "charges_of_unlike_sites_e": {"Sn1": 1.33, "Sn2": 1.14}, "mean_basin_volumes_Å3": {"Sn": 19.4, "Se": 36.2, "S": 26.5}}, "ground_state": {"method": "r²SCAN+rVV10", "program": "our DFT code", "energy_above_hull_meV_per_atom": 127, "magnetic_order": "none"}, "run_times": {"this_property": ["Our DFT code, r²SCAN+rVV10 single point with Bader charges (14 atoms, 250 k-points): 16 s on 16 vCPUs (Intel Xeon)."]}}